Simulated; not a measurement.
{"formula": "LaMg2Ni", "space_group": "Cmcm", "property": "orbital make-up of the electronic states", "method": {"name": "r²SCAN, with Löwdin's projections of the states", "program": "our DFT code", "known_error": "In our tests on 61 crystals, our DFT code and VASP agreed within 0.05 eV on a centre and 1 point on a share nine times in ten, but another choice of orbitals often changes a share by 10 to 60% of itself, and typically moves a centre by 0.1 eV, or by 0.3 for an early metal's d and 0.7 for a metal's p."}, "notes": ["Our DFT code projects the states on free atoms' orbitals, made orthogonal by Löwdin's method, and our own script averages over energy, so counts and shares are approximate.", "A shell's centre is the mean energy of the middle 80% of its filled states, over all its element's atoms, and its marks are the means around their 10% and 90% points. Its count includes its share of the bonds, so a formally empty shell has one too.", "Energies are from the Fermi level, and states are counted down to −12 eV, or −17 for La 5d. A shell may have gaps between its marks, so its centre is a mean and needn't be a level. Weight in a distant band can pull a mark far out, and the centre too.", "Densities of states are of both spins, and are converged to about 5%, except beside narrow peaks and in dips. Those at the Fermi level are averaged over about 0.1 eV, so beside a steep edge they take in its tail.", "The rest of the states lies in shells that aren't named, such as most elements' outer s, or in no orbital, as between the atoms. Most metals' empty p shells aren't projected on, so their neighbours' counts and shares take in part of that weight.", "The d shell of La is wide enough to take in part of the neighbours' states, so its weight in the filled states and at the Fermi level can be too high.", "The f shell of La is empty in the free atom, so its count is mixed in from other states, and its weight in the filled states and at the Fermi level depends much on the projection."], "values": {"filled_shells": {"La 5d": {"electrons_per_atom": 2.9, "centre_eV": -1.72, "lower_mark_eV": -3.6, "upper_mark_eV": -0.3}, "La 4f": {"electrons_per_atom": 0.2, "centre_eV": -1.14, "lower_mark_eV": -2.3, "upper_mark_eV": -0.2}, "Ni 3d": {"electrons_per_atom": 9.0, "centre_eV": -1.62, "lower_mark_eV": -2.1, "upper_mark_eV": -1.0}}, "states_at_the_fermi_level_per_eV_per_atom": 0.61, "mean_states_per_eV_per_atom_in_ranges_from_the_fermi_level": {"−1.5 to 0 eV": 0.96, "−0.3 to 0 eV": 0.68, "0 to 0.3 eV": 0.47, "0 to 1.5 eV": 0.6}, "shares_at_the_fermi_level_percent": {"La 5d": 44, "Ni 3d": 15, "La 4f": 4, "the rest": 37}, "states_at_the_fermi_level_per_eV_per_atom_of_its_element": {"La 5d": 1.07, "La 4f": 0.11, "Ni 3d": 0.37}}, "structure": {"cell": {"a": 4.306, "b": 10.081, "c": 8.225}, "sites": [["La", "4c", 0, 0.0549, 0.25], ["Mg", "8f", 0, 0.3424, 0.0547], ["Ni", "4c", 0, 0.7816, 0.25]], "relaxed_in": "r²SCAN", "starting_structure": "a measured one from the Crystallography Open Database"}, "ground_state": {"method": "r²SCAN", "program": "our DFT code", "energy_above_hull_meV_per_atom": 0, "magnetic_order": "none"}, "notes_on_the_results": {"notes": ["Within 1.5 eV of the Fermi level the density of states, per eV and atom and averaged over about 0.1 eV, is highest (2.51) at the lower end of that range. Within 1.5 eV of the Fermi level it is lowest (0.38) at +1.25 eV."]}, "run_times": {"this_property": ["Our DFT code, r²SCAN single point with density of states (8 atoms, 405 k-points, 2,312-point k-mesh for the density of states): 21 s on 16 vCPUs (AMD EPYC)."]}}